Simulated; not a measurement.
{"formula": "Cs2Np2VSe6", "space_group": "C2/m", "property": "refractive index and optical absorption", "method": {"name": "r²SCAN+rVV10 by independent particles, moved to HSE06's gap, without excitons, local fields, phonons or spin–orbit coupling", "program": "dft", "known_error": "We have no test on magnets, and in our tests on 54 other crystals with direct gaps over 1.2 eV, it missed the refractive index measured below the gap by 3% on average."}, "notes": ["Spin–orbit coupling, which is left out, splits a partly filled f shell, and may change the gap and this spectrum markedly.", "HSE06 can open a false gap in a magnetic chalcogenide, pnictide or intermetallic compound of V, Cr, Fe, Co or Ni that is really a metal, or make a real gap far too wide: in one of our tests three times the measured one.", "The onsets share the error of HSE06's gap. We have no test on such magnets, and in our tests on four magnetic dioxides of actinides HSE06 missed the measured gap by 0.3 eV on average.", "Coordinates of k are in the reciprocal axes of the conventional cell.", "The remaining notes are on the crystal's structure and ground state.", "A partly filled 5f shell has several states in r²SCAN, and a calculation can end in one that is up to 0.1 eV per atom above the lowest, with another gap and another ranking of the magnetic orders.", "The ground state's moments on neptunium are the spins alone, without the orbital moments that spin–orbit coupling brings. The real moments on neptunium, and their order, may be quite different, or they may vanish.", "r²SCAN puts the filled 5f levels of neptunium too high and the empty ones too low, so the real gap may be much wider than r²SCAN's.", "r²SCAN+rVV10 can choose the wrong magnetic order, or give one to a crystal that really has none."], "caution": "Some of these results are doubtful; see the notes after them.", "structure": {"cell": {"a": 7.016, "b": 12.035, "c": 8.832, "beta": 105.71}, "sites": [["Cs", "4g", 0, 0.1693, 0], ["Np", "4h", 0, 0.3326, 0.5], ["V", "2c", 0, 0, 0.5], ["Se", "4i", 0.2558, 0, 0.3208], ["Se", "8j", 0.2221, 0.1577, 0.6812]], "relaxed_in": "r²SCAN+rVV10", "starting_structure": "a calculated one from the Alexandria database"}, "values": {"refractive_index_at_long_wavelengths": 2.48, "electronic_permittivity": 6.17, "refractive_index_at_589_nm": 2.78, "refractive_index_at_589_nm_by_polarisation": {"perpendicular to the ab plane": 2.26, "along a": 2.9, "along b": 3.19}, "birefringence_at_long_wavelengths": 0.429, "birefringence_at_589_nm": 0.936, "abbe_number": null, "onset_of_direct_absorption_at_1_per_μm_eV": 1.47, "onset_above_band_gap_eV": 0.05, "onset_of_direct_absorption_at_10_per_μm_eV": 1.98, "direct_absorption_at_589_nm_per_μm": 19, "efficiency_of_an_ideal_solar_cell_0.5_μm_thick_by_direct_absorption_percent": 31.0}, "ground_state": {"method": "r²SCAN+rVV10", "program": "dft", "energy_above_hull_meV_per_atom": 39, "magnetic_order": "ferromagnetic", "kind_of_order_is_decided_in_this_method": false}, "notes_on_the_results": {"notes": ["Every transition is moved up by 1.03 eV, which makes the least direct gap 1.45 eV, as in HSE06. The band gap in HSE06 is 1.41 eV, and without phonons nothing is absorbed between the two.", "The transition across r²SCAN+rVV10's least direct gap, at the zone-boundary point k = (0, 0, 0.5), is forbidden or nearly so: its Kane energy 2|p|²/m is under 0.01 eV. No transition at that point up to 3.0 eV higher has a mean Kane energy of 1 eV.", "Some polarisation reaches 1 per μm at 1.46 eV, and at 1.88 eV all of them do, a spread of 0.42 eV. The first polarisation lies along b and the last perpendicular to the ab plane, 90° apart.", "Up to 8 eV, the mean ε₂, smoothed by 0.1 eV, has peaks of 4.1 at 2.3 eV and 5.8 at 5.3 eV.", "Light of 589 nm lies above the direct gap, so the index there is the real part of a complex one, which we haven't tested and which can change fast with the wavelength. The mean index doesn't rise from 656 nm to 486, where it is 2.84 and 1.99, so it has no Abbe number.", "Sunlight (AM1.5G) offers 32.4 mA/cm² above the band gap of 1.41 eV, of which a film 500 nm thick on a mirror, with no reflection at its front, absorbs 30.3. With only the radiative loss of a perfect absorber with that gap, a film's efficiency would be 31.0%. That is as uncertain as the absorption near the edge.", "The shift exceeds the gap that it corrects, so the strength of the absorption near the edge is uncertain. Where that absorption is strong, the index is uncertain too, even at long wavelengths. In a magnet one shift for all transitions is crude, and those within an ion's own shell, which colour many such crystals, are missing. With Np, spin–orbit coupling could lower the edge by anything from almost nothing to about 1.2 eV, and no value from this spectrum is corrected for that. If p, d or f levels of Np form a band edge, spin–orbit coupling mixes them, which can brighten a weak or forbidden transition, though not one that parity forbids, and can shrink the spread between polarisations. r²SCAN+rVV10 misplaces the f levels of Np, so the transitions from or to them are unreliable.", "The remaining notes are on the crystal's structure and ground state.", "The magnetic order is undecided, since the lowest states are too close to rank with confidence."]}, "run_times": {"this_property": ["HSE06 single point with band energies, 2 runs (11 atoms, 3×3×3 k-mesh, bands at 6 k-points, spin-polarised): 7.1 to 66 min each on 16 vCPUs (Intel Xeon).", "PBEsol+U single point, 2 runs (11 atoms, 8 k-points, spin-polarised): 12 to 60 s each on 4 vCPUs.", "PBEsol+U search for the lowest filling of the orbitals (11 atoms, 8 k-points, spin-polarised, light settings): 62 s on 4 vCPUs (Intel Xeon).", "r²SCAN+rVV10 single point with independent-particle optics, 2 runs (11 atoms, 108 k-points, spin-polarised): 59 s (1 k-point for the optics, 44 empty bands) and 12 min (92 empty bands, k·p interpolation between the k-points) on 16 vCPUs.", "Together these used 23 vCPU-hours."]}}